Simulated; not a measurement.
{"step": "CH3C(CH2)(CH3)N* → CH3C(CH2)CH3* + N*", "covered_by": "N*, 20 in the cell, or 14.8 a nm²", "face": "Mo₃Si(110)", "about": "Part of a network of reactions for the thermal atomic layer deposition of Mo3Si on itself. The slab was cut from the crystal at rev-vdW-DF2's lattice (a = 4.891 Å), and is 6.7 Å thick, with its lowest 44% of atoms held and Si outermost. In rev-vdW-DF2 it had the lowest surface energy of 15 endings of 5 low-index faces that aren't polar, each in its smallest cell, at chemical potentials midway between those of the film's equilibria with its two neighbouring solids. In rev-vdW-DF2's tests of this slab with Cl, CO and an adatom, a finer k-mesh than the energies' moved an energy of adsorption by up to 0.008 eV (0.5%), a wider cell (where the site was the same) by 0.005 eV (0.3%), and more held layers by 0.05 eV (3.1%), where the percentages are of those energies' mean size.", "method": "Plane-wave PAW DFT in our DFT code. rev-vdW-DF2 made the structures and vibrations, from starts that learned potentials proposed, and r²SCAN+rVV10, optB88-vdW and RPBE are single points on those structures. optB88-vdW is close kin to rev-vdW-DF2, so their agreement shows little. RPBE has no dispersion, so it binds large fragments too weakly, to the slab and to each other. A star marks what is adsorbed. Energies are electronic, with no zero-point energy unless they say so. PET-MAD ran with D3 dispersion. The slab is Mo48Si24, with its lowest 32 atoms held, in a cell of 1.35 nm² by 25 Å, with a dipole correction. Its k-mesh is 2×2 shifted for structures and 3×3 shifted for energies, which are extrapolated from a Gaussian smearing of 0.2 eV. Each energy had a search for lower electronic states. rev-vdW-DF2's also tested for a magnet, and the other methods have spin only where it found one. In a bond or a structure the slab's atoms are marked (s) and the layer's (l), and z is from the slab's highest atom under the layer alone. Atoms count as bonded within 1.22 times the sum of their covalent radii plus 0.1 Å, and hollows of different stacking aren't told apart. Wavenumbers are with the slab held still, so by the reduced mass the stretch of a bond to one of its atoms is too low, by up to about half where that atom is much the lighter. The layer is held still too, so the stretch of a heavy atom's bond to one of its light atoms can be several times too low. The layer's copies are spectators, and whatever the equation names is added to them. Every structure has that same count, which stay whole on the slab but are arranged anew, and its energy is taken against the layer alone, as its own search arranged it, which needn't be the lowest way. What is added can squeeze the spectators into the rest of a small cell, which can cost more than on a wide face at this coverage. Only a metal atom that is added, bare or in a complex, may bond to spectators, and not if one of its ligands is their like. Any other bond to one counts as another species, and so as another step. Whether such a layer would form, or last at a process's temperature, isn't tested here. Each reactant and product is at its lowest found, in a cell of its own with the whole layer.", "the_layer_alone_in_rev-vdW-DF2": {"copies_by_their_bonds": {"N to 2 Mo and 2 Si": 5, "N to 1 Mo and 1 Si": 5, "N to 4 Mo": 3, "N to 2 Mo and 1 Si": 2, "N to 4 Mo and 1 Si": 2, "N to 3 Mo and 1 Si": 2, "N to 1 Mo and 2 Si": 1}, "copies_under_a_slab_atom": 4, "it_rebuilds_the_face": "It moves atoms of the slab by up to about 1.5 Å."}, "search": "The learned potential PET-MAD began 18 scans and 40 guesses with the bonds half made, tried tops in 64 further arrangements of the spectators, and refined the lowest. DFT tried 2 of its lowest paths, and a lower one may exist. Moves between sites, of the spectators too, are taken to be faster than the step.", "known_errors": ["Against 15 barriers of small molecules on Ru, Rh, Ir and NiAl, derived from measurements (three are those of functionals that match molecular beams, one of them RPBE), the mean absolute error was 0.41 eV (46% of the mean size) in rev-vdW-DF2, 0.50 (55%) in r²SCAN+rVV10, 0.35 (39%) in optB88-vdW and 0.16 (18%) in RPBE. On average rev-vdW-DF2 put the 7 from the gas 0.56 eV (77%) too low, the 5 splittings on the surface 0.29 eV (31%) too low and the 3 recombinations 0.28 eV (22%) too high. In rev-vdW-DF2, 29 differences between them of over 0.2 eV (0.87 on average) were 58% off, and 86% had the right sign. So rev-vdW-DF2 missed our pass mark (0.2 eV and 25%, with differences under 50% off and 85% right in sign). RPBE met it. Trends between faces are barely tested. No measured case had a halogen, a precursor or a large ligand, or was on Mo or a silicide.", "That check is of clean faces. Among spectators only two values were checked, water's binding among O on Ru and CO's barrier to burning among O on Rh (with 0.44 of a layer, against the measured 0.5), and the mean absolute error was 0.18 eV (20% of the mean size) in rev-vdW-DF2, 0.33 (37%) in r²SCAN+rVV10, 0.18 (21%) in optB88-vdW and 0.27 (30%) in RPBE. These are too few for a pass.", "A lower arrangement may exist. A fragment that is no step's reactant has seldom had such a start.", "Of 161 random states and tops on covered faces, a search twice as long from another seed found one lower by over 0.1 eV for 29 (18%), by 1.12 eV at most, and only a higher one for 25. It found one for 1 of the 2 that had none.", "In 14 random cases with no spin in the narrower cells, VASP's r²SCAN+rVV10 gave the saddles' heights over their two ends within 0.008 eV of this program's on average (1.0% of their mean size), and 0.04 eV at worst."], "outcome": "On the lowest proposed path DFT found no saddle, and its products relaxed straight back to the reactants. The path may rise further, so the barrier is a lower bound for it. The top is no stationary point: DFT relaxed it with its reacting coordinates held where PET-MAD's path was highest, and with springs on any other bond within the adsorbate that was about to part.", "top_above_the_reactants_eV": {"covered": {"rev-vdW-DF2": 1.77, "r²SCAN+rVV10": 1.79, "optB88-vdW": 1.7, "RPBE": 1.5, "range": "0.29 eV, 17% of their mean size (0.09 eV without RPBE)"}, "clean": {"rev-vdW-DF2": 1.09, "r²SCAN+rVV10": 1.17, "optB88-vdW": 1.02, "RPBE": 0.87}}, "top_above_the_products_eV": {"covered": {"rev-vdW-DF2": 0.16, "r²SCAN+rVV10": 0.14, "optB88-vdW": 0.17, "RPBE": 0.24, "range": "0.10 eV, 56% of their mean size (0.03 eV without RPBE)"}, "clean": {"rev-vdW-DF2": 0.08, "r²SCAN+rVV10": 0.07, "optB88-vdW": 0.12, "RPBE": 0.12}}, "reaction_energy_eV": {"covered": {"rev-vdW-DF2": 1.62, "r²SCAN+rVV10": 1.65, "optB88-vdW": 1.52, "RPBE": 1.26, "range": "0.39 eV, 26% of their mean size (0.13 eV without RPBE)", "signs": "agree"}, "clean": {"rev-vdW-DF2": 1.01, "r²SCAN+rVV10": 1.1, "optB88-vdW": 0.9, "RPBE": 0.75}}, "rates": {"about": "By transition-state theory, at kT/h over the highest in free energy of the top and the two sides, with no tunnelling, diffusion or count of equivalent paths. Where two fragments meet, a constant is per site, and is to be multiplied by both coverages. The adsorbate's atoms vibrate harmonically on a rigid slab, with imaginary modes and those under 50 cm⁻¹ raised to that, which understates the entropy of what is loosely bound. They leave out the layer's own vibrations and the entropy of its arrangements.", "°C": [200, 300, 400], "forward": {"rev-vdW-DF2_zero_point_change_to_the_top_eV": -0.08, "rev-vdW-DF2_prefactor_over_the_top_at_300_°C_per_s": "4.6e+13", "log10_rate_constant_per_s": {"rev-vdW-DF2": [-4.4, -1.2, 1.1], "r²SCAN+rVV10": [-4.6, -1.3, 1.0], "optB88-vdW": [-3.7, -0.6, 1.6], "RPBE": [-1.5, 1.2, 3.1], "range": [3.1, 2.5, 2.1], "range_without_RPBE": [0.9, 0.7, 0.6]}}, "backward": {"rev-vdW-DF2_zero_point_change_to_the_top_eV": -0.03, "rev-vdW-DF2_prefactor_over_the_top_at_300_°C_per_s": "1.4e+12", "log10_rate_constant_per_s": {"rev-vdW-DF2": [10.8, 11.0, 11.2], "r²SCAN+rVV10": [11.0, 11.2, 11.3], "optB88-vdW": [10.6, 10.9, 11.1], "RPBE": [9.9, 10.3, 10.6], "range": [1.1, 0.9, 0.7], "range_without_RPBE": [0.4, 0.3, 0.2]}}}, "in_rev-vdW-DF2": {"apart": {"CH3C(CH2)(CH3)N*": "C to 1 Si; N to 1 Mo and 1 Si", "CH3C(CH2)CH3*": "C to 1 Si", "N*": "N to 1 Mo and 1 Si"}, "along_the_path": {"before": {"eV_against_the_top_on_the_structures_mesh": -1.77, "parting_C4–N13_Å": 1.49, "bonded": "C to 1 Si; N to 1 Mo and 1 Si"}, "top": {"eV_against_the_top_on_the_structures_mesh": 0.0, "parting_C4–N13_Å": 2.68, "bonded": "C to 1 Si; N to 1 Mo and 1 Si"}}, "at_the_top": {"bonds_to_the_slab_Å": {"C1–Si(s)": [1.97], "N13–Si(s)": [1.71], "N13–Mo(s)": [1.87]}, "own_bonds_Å": {"C1–C4": 1.43, "C4–C5": 1.48, "C4–C9": 1.48}, "bader_charge_e": -1.61, "bader_charges_e": {"C1": -0.54, "C4": 0.04, "C5": 0.02, "C9": 0.02, "N13": -1.5}, "work_function_eV": {"the_layer_alone": 5.16, "with_it": 3.97}, "wavenumbers_cm-1": "53i 54 103 152 163 171 197 284 341 410 413 509 602 681 756 797 861 956 961 991 1047 1050 1287 1298 1338 1341 1390 1405 1426 1438 1459 2884 2890 2921 2978 2984 2998 3035 3038", "to_the_nearest_spectators_Å": ["N13–N(l) 2.71", "N13–N(l) 2.71", "N13–N(l) 2.79"], "structure_Å": "C1 0.00 0.00 2.17; H2 -1.00 -0.36 2.48; H3 0.79 -0.73 2.44; C4 0.30 1.34 2.58; C5 -0.78 2.23 3.07; H6 -0.57 3.29 2.84; H7 -1.77 1.95 2.68; H8 -0.83 2.14 4.17; C9 1.71 1.77 2.77; H10 1.84 2.84 2.55; H11 1.97 1.62 3.83; H12 2.42 1.18 2.17; N13 0.20 2.69 0.27; Si(s) 0.00 -0.33 0.23; Mo(s) 1.30 2.30 -1.19; Si(s) -1.31 2.34 -0.44; N(l) -1.53 3.90 -1.41; N(l) -1.17 0.54 -0.66; N(l) 1.46 0.30 -0.44"}}, "notes": ["CH3C(CH2)CH3* is bound differently on the clean face (no bond to the slab), so the two faces' values are of unlike states."], "doubts": ["Some of these results are doubtful; see the notes after them."], "notes_on_the_results": {"doubts": ["CH3C(CH2)(CH3)N*, with the layer, moves an atom of the slab by about 1.71 Å, so it doesn't simply lie on the face as that was cut.", "CH3C(CH2)CH3*, with the layer, moves an atom of the slab by about 1.36 Å, so it doesn't simply lie on the face as that was cut.", "N*, with the layer, moves an atom of the slab by about 1.5 Å, so it doesn't simply lie on the face as that was cut.", "The top, with the layer, moves an atom of the slab by about 1.7 Å, so it doesn't simply lie on the face as that was cut."]}, "run_times": ["a search for a fragment's layers with the learned potential PET-MAD (100 atoms): 3,204 s on 16 vCPUs (AMD EPYC).", "anneals by molecular dynamics, and relaxations with a learned potential, and not DFT (92 atoms): 135 s on one shared H100.", "relaxations with a learned potential, and not DFT (92 atoms): 2 s on one shared H100.", "rev-vdW-DF2 relaxation of a slab in our DFT code, 5 runs (92 atoms): 107 to 188 s each on 16 vCPUs (AMD EPYC, Intel Xeon).", "rev-vdW-DF2 single point on a slab in our DFT code, with a search for lower electronic states, 6 runs (92 to 105 atoms): 81 to 1,031 s each on 16 vCPUs (AMD EPYC, Intel Xeon).", "a search for a fragment's poses with the learned potential PET-MAD (85 atoms): 591 s on 16 vCPUs (AMD EPYC).", "a search for a step's saddles with the learned potential PET-MAD, 2 runs (85 to 105 atoms): 1,197 to 2,448 s each on 16 vCPUs (AMD EPYC, Intel Xeon).", "a search for a fragment's poses among spectators with the learned potential PET-MAD (105 atoms): 1,708 s on 16 vCPUs (AMD EPYC).", "rev-vdW-DF2 search for a saddle and its ends in our DFT code, with the learned potential PET-MAD choosing the steps (105 atoms): 3,893 s on 16 vCPUs (Intel Xeon).", "r²SCAN+rVV10 single point on a slab in our DFT code, with a search for lower electronic states, 3 runs (92 to 105 atoms): 368 to 526 s each on 16 vCPUs (Intel Xeon).", "optB88-vdW single point on a slab in our DFT code, with a search for lower electronic states, 3 runs (92 to 105 atoms): 50 to 65 s each on 16 vCPUs (AMD EPYC).", "RPBE single point on a slab in our DFT code, with a search for lower electronic states, 3 runs (92 to 105 atoms): 64 to 77 s each on 16 vCPUs (AMD EPYC, Intel Xeon).", "rev-vdW-DF2 force constants of an adsorbate by finite differences in our DFT code, 3 runs (105 atoms): 425 to 615 s each on 16 vCPUs (AMD EPYC)."]}